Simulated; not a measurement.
{"formula": "KCoF3", "space_group": "Pm-3m", "property": "the optical frequencies, with the atoms that move in each", "method": {"name": "lattice dynamics at Γ, starting from the crystal as relaxed in PBE+D3", "program": "our DFT code", "run_in": "PBE+D3", "as_run": ["Our DFT code calculated the vibrations at Γ by perturbation theory in PBE+D3, for the relaxed crystal, in its magnetic order and averaged over that order's domains."], "in_general": "The harmonic frequencies at the zone centre of the primitive cell are calculated in the ground state's own method and magnetic order, for a metal or an insulator. They leave out the longitudinal shift, anharmonicity and the rest of the zone, so they can't show that a crystal is stable. Against 15 or more crystals' measurements, r²SCAN's and HSE06's highest frequency was typically 2 or 3% off, more if soft. Our DFT code gives the force constants, or VASP the forces on displaced atoms, from which our own scripts take them. The scripts impose the crystal's symmetry and the acoustic sum rule, and find the modes."}, "notes": ["Our DFT code calculated the vibrations at Γ by perturbation theory in PBE+D3, for the relaxed crystal, in its magnetic order and averaged over that order's domains."], "structure": {"cell": {"a": 4.085}, "sites": [["K", "1a", 0, 0, 0], ["Co", "1b", 0.5, 0.5, 0.5], ["F", "3c", 0, 0.5, 0.5]], "relaxed_in": "PBE+D3", "starting_structure": "a measured one from the Crystallography Open Database"}, "values": {"lowest_optical_vibration_at_Γ_in_cm⁻¹": 124, "highest_vibration_at_Γ_without_the_longitudinal_shift_in_cm⁻¹": 402}, "notes_on_the_results": {"notes": ["Optical vibrations at Γ in cm⁻¹, each with the element that has the largest share of its kinetic energy: 124 (×3, 75% K), 161 (×3, 100% F), 208 (×3, 64% F), 402 (×3, 86% F). In a polar crystal these are the transverse frequencies.", "Each element's frequency in cm⁻¹, if one of its atoms moved in every primitive cell, all in step, with the other atoms held, as a root mean square over sites and directions: K 107, Co 201 and F 255. The root mean square of all the frequencies at Γ, with the three acoustic ones as zero, is 222 cm⁻¹."]}, "run_times": {"this_calculation": ["Our DFT code, PBE+D3 DFPT Γ-point phonons with their ground state (10 atoms, 7×7×7 k-mesh, spin-polarised): 4.4 min on 16 vCPUs (Intel Xeon)."]}}